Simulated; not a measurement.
{"formula": "CeNiAl4", "space_group": "Cmcm", "property": "surface energy and work function", "of": {"face": "(1 0 0)", "termination": "CeNiAl4, with CeNiAl4 at 2.06 Å beneath it as cut"}, "method": {"name": "r²SCAN on a slab", "program": "dft", "known_error": "In our r²SCAN tests on four faces of Fe and Ni, work functions were 0.25 to 1.0 eV too low, and Fe's mean surface energy matched measurement; other magnets' are untested."}, "notes": ["The slab was started in the crystal's magnetic order, and no other was tried at the face.", "Its f electrons can settle in other orbitals than the crystal's, which isn't checked directly. In our tests that moved a metal's surface energy by about 0.1 J/m², and made an oxide's far too high.", "The surface stress is rough: in our test on one face of a metal, it went from 0.8 to 1.9 N/m with the mesh and the thickness.", "The moments are sizes, for each element's outermost atoms, however deep those lie. Each is within a sphere whose radius is about 0.4 of its atom's shortest bond, so a change in that bond at the face changes the value by that alone.", "The cut breaks 19.4 Al–Al (2.85 to 3.00 Å), 15.5 Ce–Al (3.10 to 3.19 Å), 7.8 Ni–Al (2.49 Å) and 3.9 Ce–Ni (3.23 to 3.24 Å) bonds per nm², for the two new faces together.", "The slab is bare and stoichiometric. A learned potential (PET-OMat) chose its cut and starting positions, from which r²SCAN relaxed it. A reconstruction may have been missed, and no other thickness was tried.", "The remaining notes are on the crystal's structure and ground state.", "r²SCAN leaves the 4f electron of trivalent Ce at the Fermi level, which can make an insulator a metal. A partly filled 4f shell has several states in r²SCAN, and a calculation can end in one that is up to 0.1 eV per atom above the lowest.", "r²SCAN can give a metal moments that are too large, or that the real one lacks, and can choose the wrong order."], "caution": "The crystal's structure or ground state is in some doubt; see the notes after the results.", "structure": {"cell": {"a": 4.113, "b": 15.631, "c": 6.597}, "sites": [["Ce", "4c", 0, 0.3856, 0.25], ["Ni", "4c", 0, 0.7257, 0.25], ["Al", "4a", 0, 0, 0], ["Al", "4c", 0, 0.5789, 0.25], ["Al", "8f", 0, 0.1911, 0.0537]], "relaxed_in": "r²SCAN", "starting_structure": "a calculated one from the Materials Project", "slab": {"atoms": 120, "thickness_A": 10.3, "surface_cell": {"a": 13.19, "b": 16.97, "gamma": 112.9}}}, "values": {"surface_energy_J_per_m2": 1.44, "work_function_eV": 3.99, "tensile_surface_stress_averaged_over_directions_N_per_m": 1.7, "outer_atoms_move_out_from_slab_middle_A": {"Al": {"least": -0.17, "greatest": 0.04}, "Ni": -0.13, "Ce": 0.16}, "moment_within_spheres_of_topmost_atoms_μB": {"Ce": 1.04}, "their_moment_within_spheres_in_the_crystal_μB": {"Ce": 0.79}}, "ground_state": {"method": "r²SCAN", "program": "dft", "energy_above_hull_meV_per_atom": 1, "magnetic_order": "antiferromagnetic"}, "notes_on_the_results": {"notes": ["The remaining notes are on the crystal's structure and ground state.", "In its magnetic order, a distortion shifts atoms by up to 0.01 Å, which is averaged out in the structure that is given."]}, "run_times": {"this_property": ["The learned potential PET-OMat, first guess at the structure, which DFT may not use (24 atoms): 7 s on 4 vCPUs (AMD EPYC).", "The learned potential PET-OMat, screening and relaxations of candidate slabs, 6 runs: from 8 s (at most 96 atoms) to 4.1 min (at most 96 atoms, 9 faces) on 16 vCPUs, summing to 11 min.", "r²SCAN relaxation in a fixed cell, 5 runs (spin-polarised, cell with vacuum): from 2.1 min (48 atoms, 25 k-points, 5 steps) to 7.9 min (120 atoms, 9 k-points, 7 steps) on 16 vCPUs (AMD EPYC), summing to 22 min.", "r²SCAN single point, 8 runs (spin-polarised): from 2.4 min (24 atoms, 490 k-points) to 13 min (120 atoms, 20 k-points, cell with vacuum) on 16 vCPUs (AMD EPYC), summing to 48 min.", "Together these used 22 vCPU-hours.", "These runs were for 5 cuts of its faces together."]}}